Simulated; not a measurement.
{"material": "amorphous Ta₈₄Ge₉Ti₇ oxide", "family": "optical oxide films and glasses", "design": {"base": "Ta", "second": "Ti", "second_percent": 7, "third": "Ge", "third_percent": 9, "fourth": null, "fourth_percent": 0}, "nominal_atomic_percent": {"Ge": 2.63, "O": 70.76, "Ta": 24.56, "Ti": 2.05}, "method": "One cell of this glass, which learned potentials quenched from the melt and DFT then relaxed. One cell's values scatter about the glass's. Springs kept the hot anions from pairing. So fast a quench leaves more disorder than a real glass has, and the composition may really crystallise or unmix. VASP then calculated the cells in r²SCAN+rVV10 at one k-point, without spin. A cell counts as relaxed if no force is over 0.15 eV/Å. A learned potential proposes how the ions follow a strain or a field, and directions in which it slides are pinned. That can leave one cell's modulus a fifth too high. The moduli are Voigt's averages, an upper bound. Neighbours are counted within 1.32 times the cation's usual distance to its three nearest anions, and their means are over the cations. The mean bond length averages each kind of bond's median. The formation energy is from the elements' crystals and molecules, whose runs had their own cutoff and k-meshes, with no correction. The electrons' responses are plain r²SCAN's. The spectrum is of independent electrons on a finer mesh, with the empty bands raised by HSE06's shift. Tauc's line is fitted where α is 30,000 to 200,000 per cm, and no gap is given where it ends well below the cells' lowest transitions. The index is at 633 nm, from ε∞ in a finite field, with that spectrum's dispersion.", "check_against_measurements": {"summary": "Against measurements on dense films and bulk glasses of oxides and oxynitrides, this method's mean error, and its root-mean-square error in a change, were: density 1% low and 5% (45 cases); Young's modulus 18% low and 21% (29 cases); index 1% high and 3% (34 cases); dielectric constant κ 3% low and 37% (76 cases); Tauc gap 13% low and 23% (31 cases, and 1 with no value). Over amorphous materials of all sorts, they were 1% high and 2% for 50 bond lengths, and 1% high and 13% for 53 coordination numbers. No formation energy or thermal conductivity was compared.", "properties": {"density": {"bar": "met", "least_change_taken_as_resolved": "12%"}, "Young's modulus": {"bar": "missed, with an error in a change of 21% (23% among films), against a bar of 11% and 64% for predicting no change", "least_change_taken_as_resolved": "26%"}, "refractive index": {"bar": "missed, with an error in a change of 4.1% among films, against a bar of 3.5% and 19% for predicting no change", "least_change_taken_as_resolved": "7%"}, "dielectric constant κ": {"bar": "missed, with an error in a change of 37% (45% among films), against a bar of 15% and 90% for predicting no change", "least_change_taken_as_resolved": "57%"}, "Tauc gap": {"bar": "missed, with an error in a change of 23%, against a bar of 9% and 39% for predicting no change", "least_change_taken_as_resolved": "26%"}, "mean bond length": {"bar": "missed, with an error in a change of 2.7% among films, against a bar of 2% and 22% for predicting no change", "least_change_taken_as_resolved": "4%"}, "mean coordination number": {"bar": "missed, with an error in a change of 13% (15% among films), against a bar of 10% and 69% for predicting no change", "least_change_taken_as_resolved": "17%"}}}, "atoms_in_the_cell": {"Ge": 3, "O": 70, "Ta": 24, "Ti": 2}, "density_g_per_cm3": 6.706, "youngs_modulus_gpa": 75.33, "mean_coordination": 5.31, "mean_bond_length_angstrom": 1.924, "formation_energy_ev_per_atom": -2.901, "static_dielectric_constant": 16.734, "refractive_index": 2.038, "tauc_gap_ev": 4.574, "bulk_modulus_gpa": 52.703, "shear_modulus_gpa": 29.851, "electronic_dielectric_constant": 3.989, "hse06_gap_between_levels_at_gamma_ev": 4.521, "failures": [], "structure_from_the_learned_potential": {"cubic_cell_side_angstrom": 11.312, "positions_angstrom": {"Ge": [[8.187, 4.795, 4.261], [5.255, 9.978, 3.186], [1.163, 9.543, 7.601]], "O": [[10.577, 11.226, 2.464], [3.592, 2.262, 0.558], [1.592, 3.374, 1.557], [9.525, 1.709, 4.249], [3.599, 3.198, 6.718], [7.051, 0.161, 11.114], [6.759, 3.936, 4.716], [1.912, 6.785, 9.879], [1.457, 8.282, 3.709], [7.633, 0.233, 2.881], [6.286, 6.924, 7.069], [8.755, 9.278, 3.556], [10.853, 9.456, 0.122], [7.855, 6.524, 4.205], [3.741, 7.922, 5.919], [3.702, 7.205, 2.987], [8.934, 8.989, 7.017], [2.672, 1.159, 2.818], [5.957, 2.572, 2.135], [1.788, 9.935, 6.01], [8.54, 4.85, 0.138], [7.749, 5.438, 9.203], [4.676, 5.27, 8.841], [1.921, 10.13, 1.31], [4.052, 7.661, 8.681], [9.877, 7.124, 2.446], [10.429, 10.663, 5.354], [3.983, 3.276, 4.073], [2.525, 5.806, 7.137], [8.413, 4.174, 2.669], [3.539, 7.907, 0.436], [4.651, 5.449, 5.416], [6.73, 2.367, 9.374], [7.18, 6.268, 1.519], [7.942, 11.182, 5.762], [0.712, 2.611, 4.329], [11.066, 10.446, 8.058], [3.879, 11.189, 10.665], [0.57, 3.415, 6.766], [10.712, 5.345, 8.564], [8.427, 8.201, 0.753], [5.308, 4.939, 2.35], [5.053, 11.234, 1.897], [6.271, 8.696, 2.666], [5.466, 10.242, 4.895], [9.954, 1.542, 6.845], [2.944, 2.21, 9.494], [9.879, 0.714, 11.086], [3.519, 9.684, 3.288], [0.7, 7.857, 7.62], [2.282, 4.946, 3.444], [7.876, 2.376, 0.631], [6.039, 4.278, 11.029], [9.323, 2.888, 9.517], [2.393, 9.951, 8.762], [7.826, 8.087, 9.562], [6.144, 3.815, 7.248], [0.981, 7.375, 1.201], [5.718, 1.505, 5.606], [1.369, 1.004, 0.199], [4.732, 0.308, 7.739], [5.794, 6.912, 10.707], [1.938, 1.032, 7.624], [6.34, 9.738, 7.577], [8.459, 0.16, 8.62], [3.252, 4.987, 11.184], [1.799, 4.248, 9.093], [9.97, 6.617, 10.683], [0.2, 3.946, 10.942], [9.498, 4.351, 5.352]], "Ta": [[8.176, 1.352, 10.065], [10.465, 7.707, 0.777], [2.222, 3.459, 11.012], [7.663, 6.673, 10.956], [6.764, 1.023, 1.487], [3.329, 0.296, 8.877], [3.152, 0.522, 1.037], [2.106, 2.903, 7.713], [9.972, 4.508, 10.131], [3.921, 6.691, 10.348], [9.525, 10.94, 7.09], [9.293, 11.116, 3.951], [2.407, 8.353, 1.944], [1.131, 6.154, 8.367], [11.203, 11.204, 0.707], [10.493, 2.755, 5.524], [6.308, 4.24, 9.085], [6.918, 4.139, 1.415], [7.991, 7.746, 2.737], [5.264, 3.282, 5.626], [4.345, 6.597, 7.109], [4.057, 5.477, 3.582], [2.186, 2.958, 3.267], [7.401, 8.294, 7.787]], "Ti": [[6.118, 11.154, 6.284], [2.666, 8.929, 4.827]]}}, "structure_relaxed_by_dft": {"cubic_cell_side_angstrom": 11.267, "positions_angstrom": {"Ge": [[8.187, 4.795, 4.249], [5.248, 9.951, 3.187], [1.191, 9.534, 7.606]], "O": [[10.525, 11.229, 2.408], [3.572, 2.278, 0.62], [1.493, 3.3, 1.547], [9.462, 1.735, 4.252], [3.625, 3.122, 6.682], [7.005, 0.133, 11.08], [6.738, 3.943, 4.651], [1.864, 6.745, 9.832], [1.437, 8.311, 3.715], [7.591, 0.232, 2.916], [6.257, 6.873, 7.028], [8.773, 9.256, 3.529], [10.822, 9.423, 0.094], [7.848, 6.52, 4.212], [3.677, 7.872, 5.903], [3.667, 7.174, 2.978], [8.925, 8.917, 6.98], [2.654, 1.116, 2.84], [5.939, 2.572, 2.144], [1.825, 9.989, 6.029], [8.507, 4.85, 0.154], [7.731, 5.428, 9.155], [4.641, 5.224, 8.81], [1.898, 10.116, 1.28], [4.018, 7.619, 8.643], [9.852, 7.066, 2.424], [10.431, 10.642, 5.339], [3.967, 3.259, 4.034], [2.515, 5.7, 7.112], [8.428, 4.164, 2.658], [3.52, 7.9, 0.429], [4.617, 5.409, 5.387], [6.613, 2.319, 9.33], [7.156, 6.256, 1.53], [7.931, 11.101, 5.723], [0.702, 2.575, 4.337], [11.016, 10.384, 8.079], [3.937, 11.174, 10.652], [0.581, 3.428, 6.754], [10.635, 5.32, 8.482], [8.411, 8.187, 0.751], [5.294, 4.937, 2.309], [5.031, 11.206, 1.901], [6.266, 8.674, 2.67], [5.392, 10.191, 4.909], [9.923, 1.525, 6.853], [3.03, 2.245, 9.479], [9.826, 0.712, 10.966], [3.508, 9.651, 3.25], [0.753, 7.836, 7.546], [2.251, 4.914, 3.361], [7.846, 2.367, 0.614], [6.036, 4.277, 10.983], [9.19, 2.889, 9.444], [2.407, 9.926, 8.791], [7.811, 8.077, 9.545], [6.15, 3.817, 7.189], [0.985, 7.341, 1.204], [5.775, 1.488, 5.56], [1.393, 1.018, 0.119], [4.743, 0.322, 7.697], [5.75, 6.885, 10.663], [1.896, 1.043, 7.699], [6.329, 9.67, 7.547], [8.368, 0.151, 8.547], [3.201, 4.969, 11.177], [1.767, 4.226, 9.088], [9.95, 6.581, 10.6], [0.149, 3.882, 10.87], [9.45, 4.359, 5.388]], "Ta": [[8.097, 1.323, 10.012], [10.429, 7.672, 0.748], [2.18, 3.421, 10.977], [7.61, 6.655, 10.908], [6.74, 1.017, 1.5], [3.363, 0.316, 8.879], [3.144, 0.515, 1.055], [2.122, 2.909, 7.701], [9.891, 4.496, 10.057], [3.866, 6.653, 10.314], [9.493, 10.873, 7.062], [9.285, 11.09, 3.929], [2.396, 8.334, 1.946], [1.102, 6.117, 8.301], [11.163, 11.183, 0.649], [10.445, 2.75, 5.538], [6.281, 4.205, 9.042], [6.913, 4.13, 1.417], [7.992, 7.724, 2.725], [5.264, 3.255, 5.578], [4.325, 6.545, 7.073], [4.033, 5.432, 3.549], [2.153, 2.926, 3.247], [7.393, 8.223, 7.759]], "Ti": [[6.114, 11.103, 6.281], [2.651, 8.955, 4.832]]}}, "run_times": ["melt and quench on the learned potential PET-MAD-S 1.6 (with VASP's single points, to correct its pressure), 6 runs (96 to 103 atoms): 4,117 to 9,605 s each on 4 vCPUs (AMD EPYC, Intel Xeon).", "r²SCAN+rVV10 relaxation in VASP, 6 runs (96 to 103 atoms): 1,075 to 14,752 s each on 16 vCPUs (AMD EPYC).", "r²SCAN response to a field in VASP, 4 runs (96 to 99 atoms): 1,300 to 3,611 s each on 16 vCPUs (AMD EPYC, Intel Xeon).", "r²SCAN response to a field in VASP (again, by damped steps, as the Born charges had missed their sum rule), 2 runs (96 to 99 atoms): 3,977 to 4,367 s each on 16 vCPUs (AMD EPYC).", "r²SCAN+rVV10 force constants in VASP, 4 runs (96 to 99 atoms): 875 to 2,023 s each on 16 vCPUs (AMD EPYC, Intel Xeon).", "r²SCAN+rVV10 elastic constants in VASP, 6 runs (96 to 103 atoms): 2,330 to 3,095 s each on 16 vCPUs (AMD EPYC).", "HSE06 levels in VASP, 4 runs (96 to 99 atoms): 185 to 417 s each on 16 vCPUs (AMD EPYC, Intel Xeon).", "r²SCAN optical spectrum in VASP, 4 runs (96 to 99 atoms): 842 to 2,640 s each on 16 vCPUs (AMD EPYC)."]}